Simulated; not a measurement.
{"formula": "GaAl3Sb4", "space_group": "P-43m", "property": "core-level binding energy in X-ray photoemission", "of": {"line": "Al 2p3/2"}, "method": {"name": "HSE06 without the valence electrons' spin–orbit coupling, with a core electron taken out of one atom in a supercell of 32 atoms, and the valence electrons relaxed (ΔSCF)", "program": "dft", "known_error": "In our tests without moments, this calculation in HSE06 missed 25 measured lines of B to Ti by 0.45 eV on average, mostly on the low side."}, "notes": ["The hole leaves the supercell charged. The DFT code adds 0.19 eV for its periodic images, with the electrons' permittivity of 11.2 that it gives in r²SCAN.", "Counted from the valence band's top, an energy tells as much of that top as of the atom's charge, and a spectrum that is counted from the Fermi level would lie higher.", "If the valence band's top is mainly of the p states of Sb, spin–orbit coupling would raise it, and the energy with it, by tenths of an eV.", "The energies are the calculation's own, with no measured line to set their scale. In the supercell, the DFT code's search for a lower state of the electrons was off. Satellites, vibrations and surfaces are left out.", "The remaining notes are on the crystal's structure and ground state.", "Without spin–orbit coupling, a narrow gap in r²SCAN+rVV10 of a compound of Sb, Te, Hg or Tl can be too wide as well as too narrow.", "With spin–orbit coupling a gap in r²SCAN+rVV10 is usually too narrow, so it needn't be nearer the real one than the gap without."], "values": {"binding_energy_from_the_valence_band_top_eV": 72.95, "counted_from": "the valence band's top"}, "structure": {"cell": {"a": 6.146}, "sites": [["Ga", "1a", 0, 0, 0], ["Al", "3c", 0, 0.5, 0.5], ["Sb", "4e", 0.2494, 0.2494, 0.2494]], "relaxed_in": "r²SCAN+rVV10", "starting_structure": "an ordered model of a disordered alloy, made by putting other elements into a structure from the Materials Project or the Crystallography Open Database and relaxing it with the learned potential PET-OMat"}, "ground_state": {"method": "r²SCAN+rVV10", "program": "dft", "energy_above_hull_meV_per_atom": 2, "magnetic_order": "none"}, "notes_on_the_results": {"notes": ["The same calculation in plain r²SCAN gives 74.62 eV. Part of that difference is the core's own, and alike in all of the element's crystals."]}, "run_times": {"this_property": ["HSE06 single point (8 atoms, 32 k-points): 8 s on 16 vCPUs (AMD EPYC).", "r²SCAN DFPT permittivity and Born charges with their ground state (8 atoms, 128 k-points, 250-point k-mesh for the density and further k-points of its own for the field's response): 47 s on 16 vCPUs (AMD EPYC).", "pydefect, image-charge correction: 1 s on 4 vCPUs (AMD EPYC).", "HSE06 ΔSCF core-level binding energy from a ground state and a spin-polarised core-hole run (32 atoms, 2×2×2 k-mesh): 5.5 min on 32 vCPUs (AMD EPYC).", "r²SCAN+rVV10 single point (8 atoms, 32 k-points): 6 s on 4 vCPUs (AMD EPYC).", "r²SCAN single point (8 atoms, 32 k-points): 7 s on 4 vCPUs (AMD EPYC).", "r²SCAN ΔSCF core-level binding energy from a ground state and a spin-polarised core-hole run (32 atoms, 2×2×2 k-mesh): 28 s on 16 vCPUs (AMD EPYC).", "Together these used 3.3 vCPU-hours."]}}